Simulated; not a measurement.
{"formula": "La2Pt5B", "space_group": "I4mm", "property": "plasma frequency and Fermi velocity", "method": {"name": "r²SCAN", "program": "The DFT code and BoltzTraP2 26.3.1", "known_error": "In our tests on 28 metals, its plasma frequencies missed the measured ones by 13% in the median and were mostly too high, most of all in the magnets Fe and FeSn, at 1.7 and 2.6 times the measured."}, "notes": ["BoltzTraP2 interpolated the bands from 153 irreducible k-points. The sums over the Fermi surface are at 300 K, without spin–orbit coupling. The plasma frequency is Drude's, unscreened. All electrons are taken to have one mean free path λ, which isn't calculated. Correlations that make electrons heavier are left out."], "values": {"plasma_frequency_eV": 4.2, "rms_fermi_velocity_1e5_m_per_s": 7.68, "resistivity_times_mean_free_path_1e-16_ohm_m2": 22.2, "lowest_plasma_frequency_eV": 2.42, "highest_plasma_frequency_eV": 4.86, "resistivity_times_mean_free_path_along_best_axis_1e-16_ohm_m2": 16.9, "resistivity_times_mean_free_path_along_worst_axis_1e-16_ohm_m2": 59.0}, "structure": {"cell": {"a": 5.765, "c": 9.504}, "sites": [["La", "4b", 0, 0.5, 0], ["Pt", "2a", 0, 0, 0.0534], ["Pt", "8c", 0.2492, 0.2492, 0.2537], ["B", "2a", 0, 0, 0.8282]], "relaxed_in": "r²SCAN", "starting_structure": "a calculated one from the Alexandria database"}, "ground_state": {"method": "r²SCAN", "program": "dft", "energy_above_hull_meV_per_atom": 72, "magnetic_order": "none"}, "notes_on_the_results": {"notes": ["The plasma frequency is 4.86 eV in the ab plane and 2.42 along c, with a root mean square of 4.20. On their own k-mesh, these sums have 0.23 states per eV and atom at the Fermi level.", "The resistivity times λ is 16.9 × 10⁻¹⁶ Ω m² in the ab plane and 59.0 along c, with a harmonic mean of 22.2."]}, "run_times": {"this_property": ["r²SCAN single point with band energies, 2 runs (8 atoms, 288 k-points): 40 s (bands at 59 k-points) and 59 s (bands at 153 k-points) on 4 vCPUs (Intel Xeon).", "r²SCAN single point with band energies (8 atoms, 288 k-points, bands at 320 k-points): 26 s on 16 vCPUs (Intel Xeon).", "BoltzTraP2, band interpolation and Boltzmann transport, 2 runs (8 atoms, 4 bands): 7 s (59 irreducible k-points) and 8 s (153 irreducible k-points) on 4 vCPUs (AMD EPYC).", "Together these used 15 vCPU-minutes."]}}